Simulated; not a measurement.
{"formula": "Ba2Ir2GaSn3", "space_group": "Cm", "property": "Bader charges", "method": {"name": "r²SCAN, with Bader's analysis of the density", "program": "our DFT code", "known_error": "In our tests on over 100 crystals, our DFT code's and VASP's mean charges of an element differed by 0.01 e in the median, and by about 0.3 e at most, in perchlorates, where our DFT code's match a calculation with all the electrons."}, "notes": ["Sites are numbered by element in the order of the structure's list, and are given only where an element's atoms differ by 0.05 e or more.", "A Bader charge is not an oxidation state: in a salt it's usually smaller, and in an alloy it also counts how the atoms share the space.", "Our own script averages the atoms' charges, and gives any maximum of the density on a bond between two like atoms of a non-metal or metalloid to those atoms.", "Electrons between the atoms, as in an electride, count as an atom's unless the density has a maximum there.", "The values leave out spin–orbit coupling."], "values": {"mean_charges_e": {"Ba": 1.24, "Ir": -1.44, "Ga": 0.18, "Sn": 0.07}, "charges_of_unlike_sites_e": {"Sn1": 0.09, "Sn2": 0.03, "Sn3": 0.08}, "mean_basin_volumes_Å3": {"Ba": 27.8, "Ir": 26.6, "Ga": 19.5, "Sn": 26.6}}, "structure": {"cell": {"a": 12.633, "b": 4.365, "c": 7.55, "beta": 90.28}, "sites": [["Ba", "2a", 0, 0, 0], ["Ba", "2a", 0.1082, 0, 0.5121], ["Ir", "2a", 0.2645, 0, 0.9859], ["Ir", "2a", 0.8261, 0, 0.4972], ["Ga", "2a", 0.7403, 0, 0.8047], ["Sn", "2a", 0.3805, 0, 0.2968], ["Sn", "2a", 0.3873, 0, 0.6945], ["Sn", "2a", 0.713, 0, 0.1845]], "relaxed_in": "r²SCAN", "starting_structure": "a calculated one from the Open Quantum Materials Database"}, "ground_state": {"method": "r²SCAN", "program": "our DFT code", "energy_above_hull_meV_per_atom": 46, "magnetic_order": "none"}, "run_times": {"this_property": ["Our DFT code, r²SCAN single point with Bader charges (8 atoms, 432 k-points): 23 s on 16 vCPUs (AMD EPYC)."]}}